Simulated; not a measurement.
{"formula": "BaSi6ON8", "space_group": "Imm2", "property": "quasiparticle band gap", "method": {"name": "G₀W₀ from r²SCAN, without phonons or spin–orbit coupling, but for the values that name the coupling", "program": "dft", "known_error": "In our tests on 25 oxides such as SnO₂, CaO and LaAlO₃, G₀W₀ from r²SCAN missed 12 measured band gaps by 0.4 eV on average, either way, and lay 0.3 above 13 edges of absorption."}, "notes": ["For the gap with spin–orbit coupling, each band edge is moved as the coupling moves it in r²SCAN.", "Excitons absorb light below this gap: by some tens of meV in a covalent semiconductor, by up to several tenths of an eV in an oxide, and by 1 to 4 eV where molecular ions or separate groups, such as NO₂⁻ or VO₄³⁻, hold them.", "The DFT code gives the quasiparticle levels, and our own scripts extrapolate them in plane waves and k-points and interpolate them onto a denser mesh of k-points.", "Coordinates of k are in the reciprocal axes of the conventional cell."], "caution": "Some of these results are doubtful; see the notes after them.", "structure": {"cell": {"a": 8.12, "b": 9.717, "c": 4.841}, "sites": [["Ba", "2a", 0, 0, 0], ["Si", "4d", 0, 0.339, 0.4615], ["Si", "8e", 0.1959, 0.3406, 0.9653], ["O", "2b", 0, 0.5, 0.379], ["N", "4c", 0.2282, 0, 0.4356], ["N", "4d", 0, 0.3121, 0.8111], ["N", "8e", 0.1747, 0.2776, 0.3037]], "relaxed_in": "r²SCAN", "starting_structure": "a calculated one from the Materials Project"}, "values": {"band_gap_eV": 6.43, "gap_type": "indirect, but nearly direct", "valence_top_at": "zone-boundary point k = (0, 1, 0)", "conduction_bottom_at": "zone-boundary point k = (0.5, 0, 0.5)", "least_direct_gap_eV": 6.52, "least_direct_gap_at": "zone-boundary point k = (0.5, 0, 0.5)", "numerical_error_eV": 0.09, "quasiparticle_weight_at_valence_top": 0.8, "quasiparticle_weight_at_conduction_bottom": 0.84, "gap_between_the_same_states_in_r²SCAN_eV": 4.79, "gap_between_the_same_states_with_bare_exchange_eV": 13.0, "band_gap_with_spin_orbit_eV": 6.43, "least_direct_gap_with_spin_orbit_eV": 6.52}, "ground_state": {"method": "r²SCAN", "program": "dft", "energy_above_hull_meV_per_atom": 0, "band_gap_eV": 4.79, "magnetic_order": "none"}, "notes_on_the_results": {"notes": ["Those differ slightly, which adds to the error of any difference between the runs, and can by itself fail a check.", "On 45 k-points, with the screening and the empty bands cut off at 100 eV, G₀W₀'s gap is an unconverged 5.97 eV. Extrapolating the mesh, from 24 and 45 points, changes that by 0.00 eV. Extrapolating the basis, by runs with harder PAW files and cutoffs of up to 260 eV on a coarser mesh, and by a remainder that is fitted to higher cutoffs in small cells, changes it by +0.46 eV. The numerical error is about ±0.09 eV, mostly from the basis.", "Spin–orbit coupling changes r²SCAN's gap by under 0.02 eV."]}, "run_times": {"this_property": ["G₀W₀@r²SCAN quasiparticle energies with their ground state, 2 runs (16 atoms, 474 bands, 100 eV screening cutoff): 11 s (4 k-points) and 44 s (24 k-points) on 4 vCPUs (AMD EPYC).", "G₀W₀@r²SCAN quasiparticle energies with their ground state (16 atoms, 45 k-points, 474 bands, 100 eV screening cutoff): 25 s on 16 vCPUs (AMD EPYC).", "G₀W₀@r²SCAN quasiparticle energies with their ground state, 2 runs (16 atoms, 4 k-points): 88 s (507 bands, 105 eV screening cutoff) and 3.3 min (959 bands, 165 eV screening cutoff) on 4 vCPUs (AMD EPYC).", "G₀W₀@r²SCAN quasiparticle energies with their ground state (16 atoms, 4 k-points, 1,858 bands, 260 eV screening cutoff): 3.8 min on 16 vCPUs (AMD EPYC).", "r²SCAN single point with band energies (16 atoms, 45 k-points, bands at 16 k-points): 13 s on 4 vCPUs (AMD EPYC).", "r²SCAN+SOC single point with band energies (16 atoms, 45 k-points, with a search for the band edges over many further k-points): 20 s on 16 vCPUs (AMD EPYC).", "Together these used 96 vCPU-minutes."]}}